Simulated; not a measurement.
{"formula": "MgCu4Si2", "space_group": "R-3m", "property": "relaxed structure and formation energy", "method": {"name": "r²SCAN", "program": "dft", "known_error": "On alloys and other crystals with few anions or none in our tests, it missed measured formation enthalpies by 0.05 eV per atom and volumes by 1.5% on average. Its competing phases and elements may have used any of our builds. Put on one zero, their energies agreed within 0.13 meV per atom in nine of ten, but about one magnetic run in fifty ended in another state."}, "notes": ["A learned potential took the relaxation's first steps, and DFT finished it. No distortion of lower symmetry was looked for, except any that an order of spins or orbitals brings, so the crystal may be unstable against one.", "The hull is built from a list of measured and predicted phases of these elements, in the same method. Most of those were relaxed by a learned potential and then loosely by DFT, which in a few left the potential's cell as it was.", "In our tests the cohesive energies of 22 transition metals missed by 0.4 eV per atom on average, and a compound carries its elements' errors in proportion.", "The states at the Fermi level are averaged over about 0.1 eV.", "A label such as Cu1 counts that element's sites, in the structure's order.", "The formation energy is relative to hcp Mg, fcc Cu and diamond Si.", "Our list of phases has no other structure of this formula, so none was compared."], "structure": {"cell": {"a": 4.025, "c": 20.671}, "sites": [["Mg", "3a", 0, 0, 0], ["Cu", "6c", 0, 0, 0.1304], ["Cu", "6c", 0, 0, 0.4068], ["Si", "6c", 0, 0, 0.2468]], "relaxed_in": "r²SCAN", "before_relaxation": {"source": "a calculated one from the Alexandria database", "space_group": "R-3m", "cell": {"a": 4.06, "c": 20.855}, "sites": [["Mg", "3a", 0, 0, 0], ["Cu", "6c", 0, 0, 0.1308], ["Cu", "6c", 0, 0, 0.4051], ["Si", "6c", 0, 0, 0.2472]]}}, "values": {"formation_energy_eV_per_atom": -0.053, "energy_above_hull_meV_per_atom": 96, "cohesive_energy_eV_per_atom": 3.86, "band_gap_eV": 0.0, "states_at_fermi_level_per_eV_per_atom": 0.31, "unenhanced_sommerfeld_coefficient_mJ_per_K2_per_mol_of_atoms": 0.72, "density_g_per_cm3": 5.75, "volume_Å3_per_atom": 13.81, "magnetic_order": "none", "dimensions_of_bonding": 3, "is_polar": false, "nearest_neighbours_Å": {"Cu–Si": 2.34, "Mg–Cu": 2.7}, "neighbours": {"Mg": "8 Cu (2 at 2.70 and 6 at 2.78 Å) and 6 Si at 2.93 Å", "Cu1": "4 Si (1 at 2.40 and 3 at 2.49 Å), 6 Cu (3 at 2.61 and 3 at 2.76 Å) and 1 Mg at 2.70 Å", "Cu2": "3 Si at 2.34 Å, 3 Cu at 2.61 Å and 3 Mg at 2.78 Å", "Si": "7 Cu (3 at 2.34, 1 at 2.40 and 3 at 2.49 Å) and 3 Mg at 2.93 Å"}, "lowest_mixture_of_other_formulas": [{"formula": "Mg6Cu16Si7", "space_group": "Fm-3m", "share_of_atoms": 0.691, "formation_energy_eV_per_atom": -0.187, "structure_is_from": "the Materials Project"}, {"formula": "Cu4Si", "space_group": "P2_13", "share_of_atoms": 0.238, "formation_energy_eV_per_atom": -0.081, "structure_is_from": "our own calculations"}, {"formula": "Si", "share_of_atoms": 0.071}], "energy_above_that_mixture_meV_per_atom": 96}, "notes_on_the_results": {"notes": ["No lower state came from starting with parallel spins."]}, "run_times": {"relaxation_and_ground_state": ["The learned potential PET-MAD, first guess at the structure, which DFT may not use (7 atoms): 10 s on 4 vCPUs (Intel Xeon).", "r²SCAN single point, 5 runs (7 atoms): from 6 s (392 k-points, light settings) to 11 s (864 k-points) on 4 vCPUs (AMD EPYC), summing to 43 s.", "r²SCAN relaxation (7 atoms, 400 k-points, 6 steps): 15 s on 4 vCPUs (AMD EPYC).", "r²SCAN relaxation (7 atoms, 864 k-points, 6 steps): 9 s on 16 vCPUs (AMD EPYC).", "r²SCAN single point with band energies (7 atoms, 500 k-points, bands at 213 k-points): 13 s on 4 vCPUs (AMD EPYC).", "Together these used 7.8 vCPU-minutes."]}}